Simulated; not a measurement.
{"formula": "Tl2CuS6", "space_group": "C2/c", "property": "orbital make-up of the electronic states", "method": {"name": "r²SCAN+rVV10, with Löwdin's projections of the states", "program": "our DFT code", "known_error": "In our tests on 61 crystals, our DFT code and VASP agreed within 0.05 eV on a centre and 1 point on a share nine times in ten, but another choice of orbitals often changes a share by 10 to 60% of itself, and typically moves a centre by 0.1 eV, or by 0.3 for an early metal's d and 0.7 for a metal's p."}, "notes": ["Our DFT code projects the states on free atoms' orbitals, made orthogonal by Löwdin's method, and our own script averages over energy, so counts and shares are approximate.", "A shell's centre is the mean energy of the middle 80% of its filled states, over all its element's atoms, and its marks are the means around their 10% and 90% points. Its count includes its share of the bonds, so a formally empty shell has one too.", "Energies are from the Fermi level, and states are counted down to −12 eV, or −17 for Tl 6s, Tl 6p and S 3p. A shell may have gaps between its marks, so its centre is a mean and needn't be a level. Weight in a distant band can pull a mark far out, and the centre too.", "Densities of states are of both spins, and are converged to about 5%, except beside narrow peaks and in dips. Those at the Fermi level are averaged over about 0.1 eV, so beside a steep edge they take in its tail.", "The rest of the states lies in shells that aren't named, such as most elements' outer s, or in no orbital, as between the atoms. Most metals' empty p shells aren't projected on, so their neighbours' counts and shares take in part of that weight.", "These states are calculated without spin–orbit coupling, which would split Tl 6p."], "values": {"filled_shells": {"Tl 6s": {"electrons_per_atom": 1.9, "centre_eV": -4.75, "lower_mark_eV": -6.7, "upper_mark_eV": -1.8}, "Tl 6p": {"electrons_per_atom": 0.9, "centre_eV": null, "lower_mark_eV": null, "upper_mark_eV": -1.0}, "Cu 3d": {"electrons_per_atom": 9.6, "centre_eV": -2.76, "lower_mark_eV": -4.6, "upper_mark_eV": -1.3}, "S 3p": {"electrons_per_atom": 4.3, "centre_eV": -3.81, "lower_mark_eV": -7.8, "upper_mark_eV": -0.9}}, "states_at_the_fermi_level_per_eV_per_atom": 0.32, "mean_states_per_eV_per_atom_in_ranges_from_the_fermi_level": {"−1.5 to 0 eV": 0.51, "−0.3 to 0 eV": 0.37, "0 to 0.3 eV": 0.36, "0 to 1.5 eV": 0.22}, "shares_at_the_fermi_level_percent": {"S 3p": 73, "Cu 3d": 16, "Tl 6p": 4, "Tl 6s": 2, "the rest": 4}, "states_at_the_fermi_level_per_eV_per_atom_of_its_element": {"Tl 6s": 0.034, "Tl 6p": 0.057, "Cu 3d": 0.47, "S 3p": 0.35}}, "structure": {"cell": {"a": 12.499, "b": 11.984, "c": 7.376, "beta": 106.34}, "sites": [["Tl", "8f", 0.2088, 0.0584, 0.4054], ["Cu", "4e", 0, 0.8253, 0.25], ["S", "8f", 0.0346, 0.0799, 0.0226], ["S", "8f", 0.1461, 0.2938, 0.816], ["S", "8f", 0.2278, 0.3004, 0.1992]], "relaxed_in": "r²SCAN+rVV10", "starting_structure": "a calculated one from the Alexandria database"}, "ground_state": {"method": "r²SCAN+rVV10", "program": "our DFT code", "energy_above_hull_meV_per_atom": 109, "magnetic_order": "none"}, "notes_on_the_results": {"notes": ["Part of Tl 6p lies far down, among the s bands, which pull its lower mark down to −14.9 eV, and can pull its centre too, which comes out at −4.95 eV, so neither is given as a value.", "Within 1.5 eV of the Fermi level the density of states, per eV and atom and averaged over about 0.1 eV, is highest (0.89) at −1.00 eV. It stays above half of that from −1.38 to −0.83 eV. Unaveraged, it is under 0.002, as in a gap or a very light band, from about +0.38 to +0.93 eV."]}, "run_times": {"this_property": ["Our DFT code, r²SCAN+rVV10 single point with density of states (18 atoms, 5×5×5 k-mesh, 640-point k-mesh for the density of states): 47 s on 16 vCPUs (AMD EPYC)."]}}